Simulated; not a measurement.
{"formula": "Ca3Ir4Si4", "space_group": "I-43m", "property": "phonon-limited electrical resistivity", "method": {"name": "Harmonic phonons and their coupling to the electrons by linear response in PBEsol, with spin–orbit coupling, and then the Boltzmann equation, whose result our own script scales to the converged plasma energy", "program": "dft", "known_error": "In our tests on 16 heavy metals it gave 0.6 to 1.3 times the measured resistivities, and typically 0.85 times."}, "notes": ["The mesh of phonons stands for a supercell 13 Å wide. The electrons' smearing of 0.4 eV, with which the phonons were calculated, can hide a weak charge-density wave. For the sums over the Fermi surface, the phonons and their coupling were interpolated onto a much denser mesh.", "The wire is a square one along an edge of the cubic cell, whose walls scatter every electron diffusely. Wires in other directions may differ: in our two tests on cubic metals, they gave up to 7% more in NiAl, and about twice as much in ReO₃.", "In our tests on 19 superconductors, which were without spin–orbit coupling, λ in PBEsol missed the value inferred from experiment by a factor of 1.4 on average.", "It's in PBEsol since the DFT code's linear response in r²SCAN doesn't take spin–orbit coupling."], "caution": "Some of these results are doubtful; see the notes after them.", "structure": {"cell": {"a": 7.421}, "sites": [["Ca", "6b", 0, 0.5, 0.5], ["Ir", "8c", 0.139, 0.139, 0.139], ["Si", "8c", 0.3167, 0.3167, 0.3167]], "relaxed_in": "r²SCAN", "starting_structure": "a measured one from the Crystallography Open Database"}, "values": {"resistivity_300K_microohm_cm": 140, "resistivity_rise_300K_percent_per_K": 0.38, "resistivity_77K_microohm_cm": 21, "resistivity_of_8nm_wire_along_best_of_three_axes_300K_microohm_cm": 190, "current_weighted_mean_free_path_300K_nm": 3.5, "drude_lifetime_300K_fs": 9.0, "electronic_thermal_conductivity_by_wiedemann_franz_300K_W_per_m_K": 5.1, "plasma_energy_eV": 2.0, "root_mean_square_fermi_speed_1e6_m_per_s": 0.2, "states_of_both_spins_at_fermi_level_per_eV_per_atom": 0.66, "electron_phonon_coupling_lambda": 0.58, "transport_electron_phonon_coupling": 0.64, "phonon_energy_below_which_half_of_the_transport_coupling_lies_meV": 17, "phonon_energy_below_which_half_of_the_resistivity_at_77K_lies_meV": 12}, "ground_state": {"method": "r²SCAN", "program": "dft", "energy_above_hull_meV_per_atom": 0, "magnetic_order": "none"}, "notes_on_the_results": {"notes": ["The values aren't for the structure given, but for the one to which it relaxes again in PBEsol without spin–orbit coupling, where its volume is 1.0% smaller.", "The density of states is averaged over much less than 0.1 eV, and a mean over that range differs from it.", "In μΩ cm, the resistivity is 1207 times the transport coupling, λ_tr, over the square of the plasma energy in eV, times 0.93 for how fully 300 K excites the phonons, and times 0.76 for the rest: the current favours the states that scatter least, and the bands change within kT of the Fermi level. The rise with temperature and the value at 77 K are by Ziman's formula, which at 77 K lay 10 to 80% above the full Boltzmann equation in our tests.", "The mean free path isn't scaled to the converged plasma energy, and its convergence with the mesh for the Fermi surface wasn't checked. With an eighth of the points on the mesh for the Fermi surface, the resistivity comes out 6% higher, and the wire's differs by 3%. That is usually mostly the coarser mesh's own error, and no error bar. The density of states on the mesh for the Fermi surface is 4% above the converged one, so λ is probably about as much too high. The figure that is given for the states at the Fermi level is the converged one, and not the mesh's. The phonons' own mesh wasn't refined.", "The Fermi level lies on a narrow peak, where the density of states is 52% above its mean over about 0.2 eV either way. The smeared phonons don't feel that peak, and scattering would wash it out, so λ may be too high."]}, "run_times": {"this_property": ["PBEsol single point, 2 runs (11 atoms): 7 s (4×4×4 k-mesh) and 12 s (8×8×8 k-mesh) on 4 vCPUs (AMD EPYC).", "PBEsol relaxation (11 atoms, 6×6×6 k-mesh, 4 steps): 12 s on 4 vCPUs (AMD EPYC).", "PBEsol+SOC DFPT electron–phonon coupling with its ground state, Boltzmann resistivity and Eliashberg equations (11 atoms, 6×6×6 k-mesh, 2×2×2 q-mesh, 14×14×14 fine k- and q-mesh): 94 min on 60 vCPUs (AMD EPYC).", "Together these used 94 vCPU-hours."]}}